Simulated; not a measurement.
{"formula": "In2NbCl6", "space_group": "P2_1/c", "property": "effective masses", "method": {"name": "r²SCAN+rVV10 without spin–orbit coupling or phonons, as the bare bands' conductivity masses, averaged over each edge's carriers at 300 K", "program": "The DFT code and BoltzTraP2 26.3.1"}, "notes": ["A carrier's mass is the harmonic mean over directions.", "The distance to the next band is the least at one k-point, among the states within 0.1 eV of the edge.", "Spin–orbit coupling on its heavy atoms can change the masses markedly.", "Spin–orbit coupling splits a degenerate valence top, and can make the holes' density-of-states mass lighter.", "The moments are held in their order, which a real crystal may have lost at 300 K. Another order, even of nearly the same energy, can halve or double a heavy mass.", "Values are capped at 50 mₑ. A heavier mass is only rough, and the interpolation's noise can make it far too light.", "The remaining notes are on the crystal's structure and ground state.", "Without a U, the gap in r²SCAN+rVV10 of a compound with moments on an open d shell can be several times too narrow.", "r²SCAN+rVV10 can choose the wrong magnetic order, or give one to a crystal that really has none."], "caution": "Some of these results are doubtful; see the notes after them.", "structure": {"cell": {"a": 6.82, "b": 6.76, "c": 12.312, "beta": 122.67}, "sites": [["In", "4e", 0.2649, 0.0306, 0.7637], ["Nb", "2a", 0, 0, 0], ["Cl", "4e", 0.2079, -0.0023, 0.2358], ["Cl", "4e", 0.2075, 0.712, 0.0083], ["Cl", "4e", 0.3047, 0.2028, 0.0104]], "relaxed_in": "r²SCAN+rVV10", "starting_structure": "a calculated one from the Alexandria database"}, "values": {"electron_mass_mₑ": 4.5, "electron_masses_by_direction_mₑ": {"along b": 2.0, "at 6° from c": 8.2, "at 6° from the normal to the bc plane": 20}, "electron_density_of_states_mass_mₑ": 4.5, "effective_density_of_conduction_states_at_300_K_per_cm3": 2.4e+20, "distance_to_the_next_conduction_band_of_its_spin_eV": 0.0, "hole_mass_mₑ": 11, "hole_masses_by_direction_mₑ": {"along b": 4.5, "at 4° from c": 20, "at 4° from the normal to the bc plane": "over 50"}, "hole_density_of_states_mass_mₑ": 8.2, "effective_density_of_valence_states_at_300_K_per_cm3": 5.9e+20, "distance_to_the_next_valence_band_of_its_spin_eV": 0.0}, "ground_state": {"method": "r²SCAN+rVV10", "program": "dft", "energy_above_hull_meV_per_atom": 47, "magnetic_order": "antiferromagnetic", "kind_of_order_is_decided_in_this_method": false}, "notes_on_the_results": {"notes": ["Holes: 4.51 mₑ along b, 20.1 at 4° from c and 78 at 4° from the normal to the bc plane, with a harmonic mean of 10.6. Their density-of-states mass, with all bands and valleys, is 8.20 mₑ. Two bands of one spin meet at the edge, to within 5 meV.", "The gap of these bands, 0.43 eV, is well under HSE06's, 1.48, so their edges may be other states than the real ones, or have other shapes.", "The magnetic cell is twice as large as the crystal's primitive cell. That folds the bands, so the next band can be the same one, brought from another wavevector.", "The remaining notes are on the crystal's structure and ground state.", "The crystal's relaxation moved far from the starting structure.", "The magnetic order is undecided, since the lowest states are too close to rank with confidence.", "The gap depends on the order: in r²SCAN+rVV10 and on the same k-points, another state, with a net moment of 1.0 μB per formula unit, has a gap that is 0.23 eV narrower."], "on_the_method": {"known_error": "We have no test on magnets or on bands as narrow as its electrons' and holes', whose masses depend strongly on the functional, and whose real carriers often hop as small polarons."}}, "run_times": {"this_property": ["r²SCAN+rVV10 single point with band energies, 5 runs (36 atoms, 48 k-points, spin-polarised): from 83 s (bands at 20 k-points) to 6.8 min (bands at 320 k-points) on 16 vCPUs (Intel Xeon), summing to 21 min.", "BoltzTraP2, band interpolation and Boltzmann transport (36 atoms, 14 bands, 223 irreducible k-points): 4 s on 4 vCPUs (AMD EPYC).", "Together these used 5.7 vCPU-hours."]}}